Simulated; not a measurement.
{"formula": "NaCuThTe3", "space_group": "Cmcm", "property": "relaxed structure and formation energy", "method": {"name": "r²SCAN+rVV10", "program": "our DFT code"}, "notes": ["The values with spin–orbit coupling rest on a further run, with no atom moved. All the others leave it out. In our tests on ThN and ThTe, the coupling raised the formation energy by 0.01 eV per atom in our DFT code, but by 0.06 and 0.03 in VASP.", "The hull is built from a list of measured and predicted phases of these elements, in the same method. Most of those were relaxed by a learned potential and then loosely by DFT, which in a few left the potential's cell as it was.", "In our tests the cohesive energies of 22 transition metals missed by 0.4 eV per atom on average, and a compound carries its elements' errors in proportion.", "In our tests the cohesive energies of Th to Cm missed by up to 1 eV per atom.", "A label such as Te1 counts that element's sites, in the structure's order.", "The formation energy is relative to bcc Na, fcc Cu, fcc Th and trigonal Te.", "Our list of phases has no other structure of this formula, so none was compared.", "Thorium has no stable isotope, so this crystal is radioactive.", "r²SCAN+rVV10 puts Cu's and Ag's filled d levels too high, so such a compound's gap is typically 0.6 to 1.1 eV too narrow, and can close.", "With spin–orbit coupling a gap in r²SCAN+rVV10 is usually too narrow, so it needn't be nearer the real one than the gap without."], "structure": {"cell": {"a": 4.338, "b": 14.454, "c": 11.528}, "sites": [["Na", "4c", 0, 0.2422, 0.25], ["Cu", "4c", 0, 0.5248, 0.25], ["Th", "4a", 0, 0, 0], ["Te", "4c", 0, 0.9157, 0.25], ["Te", "8f", 0, 0.3582, 0.5758]], "relaxed_in": "r²SCAN+rVV10", "before_relaxation": {"source": "a calculated one from the Open Quantum Materials Database", "space_group": "Cmcm", "cell": {"a": 4.347, "b": 14.382, "c": 11.535}, "sites": [["Na", "4c", 0, 0.2452, 0.25], ["Cu", "4c", 0, 0.5268, 0.25], ["Th", "4a", 0, 0, 0], ["Te", "4c", 0, 0.9148, 0.25], ["Te", "8f", 0, 0.3548, 0.5733]]}}, "values": {"formation_energy_eV_per_atom": -1.055, "energy_above_hull_meV_per_atom": 7, "cohesive_energy_eV_per_atom": 4.24, "band_gap_eV": 1.22, "gap_is_direct": true, "least_direct_gap_eV": 1.22, "density_g_per_cm3": 6.45, "volume_Å3_per_atom": 30.12, "magnetic_order": "none", "formation_energy_with_spin_orbit_eV_per_atom": -1.05, "band_gap_with_spin_orbit_eV": 1.09, "least_direct_gap_with_spin_orbit_eV": 1.15, "dimensions_of_bonding": 3, "is_polar": false, "nearest_neighbours_Å": {"Cu–Te": 2.63, "Th–Te": 3.11, "Na–Te": 3.29}, "neighbours": {"Na": "6 Te (4 at 3.29 and 2 at 3.31 Å) [NaTe₆ trigonal prism]", "Cu": "4 Te (2 at 2.63 and 2 at 2.68 Å) and 4 Th at 3.62 Å [CuTe₄ tetrahedron, angles 100 to 112°]", "Th": "6 Te (4 at 3.11 and 2 at 3.13 Å) and 4 Cu at 3.62 Å [ThTe₆ octahedron]", "Te1": "2 Cu at 2.68 Å (108° apart), 2 Th at 3.13 Å and 2 Na at 3.31 Å", "Te2": "1 Cu at 2.63 Å, 2 Th at 3.11 Å and 2 Na at 3.29 Å"}, "shortest_distances_of_other_pairs_Å": {"Na–Cu": 3.82}, "lowest_mixture_of_other_formulas": [{"formula": "NaTh2Te6", "space_group": "Amm2", "share_of_atoms": 0.5, "formation_energy_eV_per_atom": -1.221, "structure_is_by_analogy": true}, {"formula": "Na2ThTe3", "space_group": "C2/m", "share_of_atoms": 0.333, "formation_energy_eV_per_atom": -1.354, "structure_is_from": "Alexandria"}, {"formula": "Cu", "share_of_atoms": 0.167}], "energy_above_that_mixture_meV_per_atom": 7}, "notes_on_the_results": {"notes": ["DFT reaches this structure both by itself and after a learned potential has taken the relaxation's first steps. No distortion of lower symmetry was looked for, except any that an order of spins or orbitals brings, so the crystal may be unstable against one.", "Through its 6 Te, Na shares faces with 2 Na, edges with 3 Cu and 2 Th, and corners with 2 Cu and 8 Th. Through its 4 Te, Cu shares edges with 3 Na and 4 Th, and corners with 2 Na and 2 Cu (Cu–Te–Cu 108°). Through its 6 Te, Th shares edges with 2 Na, 4 Cu and 2 Th, and corners with 8 Na and 2 Th (Th–Te–Th 134°).", "No moments survive from a start with parallel spins.", "The band gap is direct, at the zone-boundary point k = (0, 1, 0). Here k is in the reciprocal axes of the conventional cell."], "on_the_method": {"known_error": "On compounds with a large volume per atom in our tests, it missed measured formation enthalpies by 0.06 eV per atom and volumes by 1.7% on average. Its competing phases and elements may have used any of our builds. Put on one zero, their energies agreed within 0.13 meV per atom in nine of ten, but about one magnetic run in fifty ended in another state."}}, "run_times": {"relaxation_and_ground_state": ["The learned potential PET-MAD, first guess at the structure, which DFT may not use (12 atoms): 18 s on 4 vCPUs (AMD EPYC).", "Our DFT code, r²SCAN+rVV10 single point, 4 runs (12 atoms): from 10 s (24 k-points) to 25 s (120 k-points) on 4 vCPUs, summing to 78 s.", "Our DFT code, r²SCAN+rVV10 relaxation, 2 runs (12 atoms, 24 k-points): 16 s (4 steps) and 24 s (6 steps) on 4 vCPUs (AMD EPYC).", "Our DFT code, r²SCAN+rVV10 single point with band energies (12 atoms, 24 k-points, bands at 57 k-points): 10 s on 16 vCPUs (AMD EPYC).", "Our DFT code, r²SCAN+rVV10 single point with band energies (12 atoms, 24 k-points, bands at 12 k-points): 14 s on 4 vCPUs (AMD EPYC).", "Our DFT code, r²SCAN+rVV10+SOC single point with band energies, 2 runs (12 atoms, 24 k-points): 15 s (bands at 11 k-points) and 30 s (with a search for the band edges over many further k-points) on 16 vCPUs (Intel Xeon).", "Together these used 25 vCPU-minutes."]}}